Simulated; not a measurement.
{"formula": "Ba6AsSe2Cl3", "space_group": "C2/m", "property": "orbital make-up of the electronic states", "method": {"name": "r²SCAN+rVV10, with Löwdin's projections of the states", "program": "our DFT code", "known_error": "In our tests on 61 crystals, our DFT code and VASP agreed within 0.05 eV on a centre and 1 point on a share nine times in ten, but another choice of orbitals often changes a share by 10 to 60% of itself, and typically moves a centre by 0.1 eV, or by 0.3 for an early metal's d and 0.7 for a metal's p."}, "notes": ["Our DFT code projects the states on free atoms' orbitals, made orthogonal by Löwdin's method, and our own script averages over energy, so counts and shares are approximate.", "A shell's centre is the mean energy of the middle 80% of its filled states, over all its element's atoms, and its marks are the means around their 10% and 90% points. Its count includes its share of the bonds, so a formally empty shell has one too.", "Energies are from the Fermi level, and states are counted down to −17 eV. A shell may have gaps between its marks, so its centre is a mean and needn't be a level. Weight in a distant band can pull a mark far out, and the centre too.", "Densities of states are of both spins, and are converged to about 5%, except beside narrow peaks and in dips. Those at the Fermi level are averaged over about 0.1 eV, so beside a steep edge they take in its tail.", "The rest of the states lies in shells that aren't named, such as most elements' outer s, or in no orbital, as between the atoms. Most metals' empty p shells aren't projected on, so their neighbours' counts and shares take in part of that weight.", "The empty d shell of Ba is projected on for the shares, and not for the counts.", "The d shell of Ba is wide enough to take in part of the neighbours' states, so its weight at the Fermi level can be too high.", "These states are calculated without spin–orbit coupling, which would split Ba 5p and Se 4p."], "structure": {"cell": {"a": 8.022, "b": 13.917, "c": 7.797, "beta": 110.03}, "sites": [["Ba", "4i", 0.2484, 0, 0.7574], ["Ba", "8j", 0.2452, 0.1646, 0.2421], ["As", "2a", 0, 0, 0], ["Se", "4g", 0, 0.3335, 0], ["Cl", "2d", 0, 0.5, 0.5], ["Cl", "4h", 0, 0.1669, 0.5]], "relaxed_in": "r²SCAN+rVV10", "starting_structure": "a calculated one from the Alexandria database"}, "values": {"filled_shells": {"Ba 5p": {"electrons_per_atom": 5.9, "centre_eV": -14.79, "lower_mark_eV": -15.2, "upper_mark_eV": -14.3}, "As 4s": {"electrons_per_atom": 1.8, "centre_eV": -10.12, "lower_mark_eV": -11.8, "upper_mark_eV": -10.1}, "As 4p": {"electrons_per_atom": 5.0, "centre_eV": -2.25, "lower_mark_eV": -3.0, "upper_mark_eV": -2.2}, "Se 4p": {"electrons_per_atom": 5.4, "centre_eV": -3.87, "lower_mark_eV": -4.2, "upper_mark_eV": -3.7}, "Cl 3p": {"electrons_per_atom": 5.8, "centre_eV": -6.66, "lower_mark_eV": -6.8, "upper_mark_eV": -6.6}}, "states_at_the_fermi_level_per_eV_per_atom": 0.32, "mean_states_per_eV_per_atom_in_ranges_from_the_fermi_level": {"−1.5 to 0 eV": 0.11, "−0.3 to 0 eV": 0.29, "0 to 0.3 eV": 0.42, "0 to 1.5 eV": 0.62}, "shares_at_the_fermi_level_percent": {"Ba 5d": 90, "Cl 3p": 2, "Se 4p": 1, "As 4p": 1, "the rest": 6}, "states_at_the_fermi_level_per_eV_per_atom_of_its_element": {"Ba 5d": 0.58, "As 4s": 0.001, "As 4p": 0.045, "Se 4p": 0.028, "Cl 3p": 0.023}}, "ground_state": {"method": "r²SCAN+rVV10", "program": "our DFT code", "energy_above_hull_meV_per_atom": 4, "magnetic_order": "none"}, "notes_on_the_results": {"notes": ["Within 1.5 eV of the Fermi level the density of states, per eV and atom and averaged over about 0.1 eV, is highest (0.99) at the upper end of that range. Unaveraged, it is under 0.002, as in a gap or a very light band, from about −2.14 to −0.84 eV."]}, "run_times": {"this_property": ["Our DFT code, r²SCAN+rVV10 single point with density of states, 2 runs (12 atoms, 180 k-points, 900-point k-mesh for the density of states): 65 to 71 s each on 16 vCPUs (Intel Xeon).", "Of these, the runs added for the analysis of the shells (methods run: r²SCAN+rVV10) used 19 vCPU-minutes.", "Of these, the runs added for the analysis of the Fermi level (methods run: r²SCAN+rVV10) used 17 vCPU-minutes.", "A calculation may also rest on runs that weren't added for it."]}}